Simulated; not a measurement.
{"formula": "SrFe3(CO3)4", "space_group": "R3", "property": "Bader charges", "method": {"name": "r²SCAN+U (U = 2.5 eV on Fe), with Bader's analysis of the density", "program": "our DFT code", "known_error": "In our tests on over 100 crystals, our DFT code's and VASP's mean charges of an element differed by 0.01 e in the median, and by about 0.3 e at most, in perchlorates, where our DFT code's match a calculation with all the electrons."}, "notes": ["A Bader charge is not an oxidation state: in a salt it's usually smaller, and in an alloy it also counts how the atoms share the space.", "Our own script averages the atoms' charges, and gives any maximum of the density on a bond between two like atoms of a non-metal or metalloid to those atoms.", "The remaining notes are on the crystal's structure and ground state.", "In our tests on oxides, the gap in r²SCAN with a U missed measured ones by 0.5 eV on average, and was about as often too wide as too narrow.", "r²SCAN+U can choose the wrong magnetic order, or give one to a crystal that really has none.", "With a U, an order of the d orbitals can distort a crystal far more than it really does."], "caution": "The crystal's structure or ground state is in some doubt; see the notes after the results.", "values": {"mean_charges_e": {"Sr": 1.68, "Fe": 1.57, "C": 2.38, "O": -1.32}, "mean_basin_volumes_Å3": {"Sr": 16.1, "Fe": 9.8, "C": 3.0, "O": 13.4}}, "structure": {"cell": {"a": 9.673, "c": 8.084}, "sites": [["Sr", "3a", 0, 0, 0], ["Fe", "9b", 0.008, 0.5469, 0.0236], ["C", "3a", 0, 0, 0.527], ["C", "9b", 0.1232, 0.3361, 0.8605], ["O", "9b", 0.0017, 0.1934, 0.206], ["O", "9b", 0.016, 0.5959, 0.5452], ["O", "9b", 0.1219, 0.4435, 0.5], ["O", "9b", 0.134, 0.1323, 0.5274]], "relaxed_in": "r²SCAN+U (U = 2.5 eV on Fe)", "starting_structure": "a calculated one from the Alexandria database"}, "ground_state": {"method": "r²SCAN+U", "program": "our DFT code", "energy_above_hull_meV_per_atom": 27, "magnetic_order": "antiferromagnetic"}, "notes_on_the_results": {"notes": ["The remaining notes are on the crystal's structure and ground state.", "The crystal's relaxation began in space group R32 with 20 atoms in the primitive cell, and didn't keep that symmetry."]}, "run_times": {"this_property": ["Our DFT code, r²SCAN+U single point with Bader charges (40 atoms, 88 k-points, spin-polarised): 3.8 min on 16 vCPUs (AMD EPYC)."]}}